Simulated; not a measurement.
{"material": "TaPd₃ on diamond(110)", "family": "contacts to diamond", "design": {"semiconductor": "diamond", "face": "(110)", "contact": "TaPd3", "termination": null}, "name": "TaPd₃ on diamond(110)", "semiconductor": "diamond", "semiconductor_face": "(110)", "contact": "TaPd3", "contact_structure": "relaxed from COD 1523443", "contact_space_group": "I4/mmm", "spin": "none, so any magnetic order is left out", "terminating_element": null, "segregated_element": null, "method": "Periodic cells of alternating semiconductor and contact, each with two interfaces and its own orientation of the contact, which takes the strain. The learned potential PET-MAD chose each cell's endings and arrangement. Our DFT code then relaxed all but the semiconductor's middle in r²SCAN (PAW, 480 eV). A barrier joins r²SCAN's Fermi level to the bulk's HSE06 band edges through the electrostatic potential in that middle, with spin–orbit coupling in the valence edge. It and the interface energy are means of the cell's two interfaces. The interface energy is against the bulk semiconductor and the strained contact, whose strain energy is the learned potential's, at the chemical potentials given, which are in the middle of any range that is left free, and against the pure element for any added atoms. That with no reservoir has each cell at the potentials that favour it least, of those that the two crystals allow. A relaxation has settled once its forces are under 0.12 eV/Å and the next step promises under 0.03 eV, or once they are under 0.35 eV/Å and two steps have gained under 0.03 eV.", "check_against_measurements": {"summary": "This method failed its comparison with measurements on such contacts. Against published hole barriers of 38 contacts on bare or terminated diamond, it was 0.62 eV off (root mean square), and 0.31 eV too high on average. The difference between two contacts or terminations was 0.66 eV off, which ties with the 0.67 eV of predicting none. Compounds and interface energies are unchecked. That comparison came before terminated faces were made to keep their order, and a rerun of most of those cases was no better. The calculated gap is 5.30 eV, against a measured 5.47 (as quoted by Baumann and Nemanich, Journal of Applied Physics 83, 2072, 1998). So these values are this method's, and aren't known to be a real contact's.", "properties": {}}, "notes": ["every interface is clean and at 0 K; the search lets the outer 3 to 4 Å of each crystal mix, which for a reactive metal can take up most or all of the contact, as that may be only 11 Å thick", "the search is short and can miss the lowest arrangement, and the barriers have no image lowering or band bending", "the k-mesh is shifted to leave out the zone's centre, so states at a band's very edge aren't sampled; a negative barrier means that the Fermi level lies in the band, and its size is rough", "VASP supplied the band edges' small steps from the k-mesh to the true extrema, and the spin–orbit shift"], "electron_barrier_eV": 4.27, "hole_barrier_eV": 1.03, "hse06_band_gap_eV": 5.3, "interface_energy_J_per_m2": 4.38, "interface_energy_with_no_reservoir_J_per_m2": 4.51, "values_are": "means over the cells", "cells_without_a_result": 0, "barrier_standard_error_eV": 0.16, "barrier_standard_error_is": "from these cells' scatter", "chemical_potentials_against_the_elements_eV": {"C": 0.0, "Ta": -0.98, "Pd": -0.33}, "cells": [{"contact_face": "(112)", "contact_strains_percent": [3.6, -3.0], "area_angstrom2": 53.8, "formula": "C144Pd36Ta12", "electron_barrier_eV": 3.95, "hole_barrier_eV": 1.34, "interface_energy_J_per_m2": 4.13, "k_mesh": [6, 4, 1], "largest_force_eV_per_angstrom": 0.285, "relaxation_settled": true, "thickest_mixed_layer_angstrom": 0.0, "contact_atoms": 48, "contact_atoms_over_3.6_angstrom_from_the_semiconductors": 32, "structure_from_the_learned_potential": {"lattice_angstrom": [[5.035, 0.0, 0.0], [0.0, 10.682, 0.0], [-0.264, 0.876, 29.051]], "species": ["Ta", "Ta", "Pd", "Pd", "Pd", "Pd", "Pd", "Pd", "Pd", "Pd", "Ta", "Pd", "Pd", "Pd", "Pd", "Ta", "C", "C", "C", "C", "C", "C", "C", "C", "C", "C", "C", "C", "C", "C", "C", "C", "C", "C", "C", "C", "C", "C", "C", "C", "C", "C", "C", "C", "C", "C", "C", "C", "C", "C", "C", "C", "C", "C", "C", "C", "C", "C", "C", "C", "C", "C", "C", "C", "C", "C", "C", "C", "C", "C", "C", "C", "C", "C", "C", "C", "C", "C", "C", "C", "C", "C", "C", "C", "C", "C", "C", "C", "C", "C", "C", "C", "C", "C", "C", "C", "C", "C", "C", "C", "C", "C", "C", "C", "C", "C", "C", "C", "C", "C", "C", "C", "C", "C", "C", "C", "C", "C", "C", "C", "C", "C", "C", "C", "C", "C", "C", "C", "C", "C", "C", "C", "C", "C", "C", "C", "C", "C", "C", "C", "C", "C", "C", "C", "C", "C", "C", "C", "C", "C", "C", "C", "C", "C", "C", "C", "C", "C", "C", "C", "Ta", "Pd", "Pd", "Pd", "Ta", "Pd", "Pd", "Pd", "Pd", "Pd", "Pd", "Pd", "Pd", "Ta", "Pd", "Ta", "Pd", "Pd", "Ta", "Ta", "Pd", "Pd", "Pd", "Pd", "Pd", "Pd", "Ta", "Ta", "Pd", "Pd", "Pd", "Pd"], "cartesian_positions_angstrom": [[0.683, 8.977, -11.171], [0.735, 3.671, -11.158], [0.682, 0.977, -11.153], [3.19, 4.957, -11.152], [3.219, 7.652, -11.139], [3.199, 2.291, -11.129], [0.62, 6.346, -11.106], [3.193, 10.307, -11.092], [4.883, 2.377, -8.994], [4.882, 10.371, -8.918], [2.255, 6.251, -8.934], [4.754, 4.998, -8.921], [2.092, 8.856, -8.917], [2.316, 3.634, -8.782], [4.608, 7.642, -8.571], [2.428, 0.968, -8.566], [1.241, 5.433, -6.909], [2.528, 9.822, -6.905], [5.004, 6.256, -6.9], [3.762, 5.423, -6.892], [5.019, 2.504, -6.89], [3.73, 1.734, -6.879], [0.001, 9.768, -6.882], [2.489, 2.58, -6.873], [3.797, 8.958, -6.878], [1.273, 9.007, -6.861], [2.501, 6.224, -6.855], [1.264, 1.722, -6.85], [5.016, 3.548, -5.74], [1.238, 4.424, -5.735], [3.766, 4.427, -5.724], [2.505, 3.567, -5.707], [1.265, 8.02, -5.686], [3.775, 8.022, -5.669], [-0.005, 7.166, -5.666], [2.516, 7.157, -5.666], [-0.004, 0.012, -5.648], [3.767, 0.863, -5.631], [1.259, 0.857, -5.62], [2.523, 0.004, -5.613], [3.772, 5.341, -4.423], [5.029, 2.671, -4.414], [1.255, 5.331, -4.431], [2.512, 6.235, -4.415], [5.036, 6.228, -4.416], [3.773, 1.786, -4.4], [2.507, 2.672, -4.408], [1.259, 8.902, -4.397], [1.25, 1.779, -4.396], [5.036, 9.786, -4.395], [2.516, 9.781, -4.386], [3.775, 8.904, -4.395], [0.0, 7.121, -3.147], [3.777, 4.451, -3.147], [0.0, 0.0, -3.147], [3.777, 8.011, -3.147], [0.0, 3.561, -3.147], [3.777, 0.89, -3.147], [2.518, 7.121, -3.147], [1.259, 4.451, -3.147], [2.518, 0.0, -3.147], [1.259, 8.011, -3.147], [2.518, 3.561, -3.147], [1.259, 0.89, -3.147], [1.259, 8.902, -1.888], [0.0, 6.231, -1.888], [1.259, 1.78, -1.888], [0.0, 9.792, -1.888], [1.259, 5.341, -1.888], [0.0, 2.67, -1.888], [3.777, 8.902, -1.888], [2.518, 6.231, -1.888], [3.777, 1.78, -1.888], [2.518, 9.792, -1.888], [3.777, 5.341, -1.888], [2.518, 2.67, -1.888], [2.518, 0.0, -0.629], [1.259, 8.011, -0.629], [2.518, 3.561, -0.629], [1.259, 0.89, -0.629], [2.518, 7.121, -0.629], [1.259, 4.451, -0.629], [0.0, 0.0, -0.629], [3.777, 8.011, -0.629], [0.0, 3.561, -0.629], [3.777, 0.89, -0.629], [0.0, 7.121, -0.629], [3.777, 4.451, -0.629], [3.777, 1.78, 0.629], [2.518, 9.792, 0.629], [3.777, 5.341, 0.629], [2.518, 2.67, 0.629], [3.777, 8.902, 0.629], [2.518, 6.231, 0.629], [1.259, 1.78, 0.629], [0.0, 9.792, 0.629], [1.259, 5.341, 0.629], [0.0, 2.67, 0.629], [1.259, 8.902, 0.629], [0.0, 6.231, 0.629], [0.0, 3.561, 1.888], [3.777, 0.89, 1.888], [0.0, 7.121, 1.888], [3.777, 4.451, 1.888], [0.0, 0.0, 1.888], [3.777, 8.011, 1.888], [2.518, 3.561, 1.888], [1.259, 0.89, 1.888], [2.518, 7.121, 1.888], [1.259, 4.451, 1.888], [2.518, 0.0, 1.888], [1.259, 8.011, 1.888], [1.259, 5.341, 3.147], [0.0, 2.67, 3.147], [1.259, 8.902, 3.147], [0.0, 6.231, 3.147], [1.259, 1.78, 3.147], [0.0, 9.792, 3.147], [3.777, 5.341, 3.147], [2.518, 2.67, 3.147], [3.777, 8.902, 3.147], [2.518, 6.231, 3.147], [3.777, 1.78, 3.147], [2.518, 9.792, 3.147], [3.766, 8.004, 4.39], [2.512, 7.119, 4.392], [0.008, -0.003, 4.397], [1.256, 7.999, 4.387], [5.025, 7.123, 4.402], [2.524, -0.002, 4.406], [1.269, 0.883, 4.408], [3.782, 0.889, 4.404], [3.778, 4.446, 4.41], [1.251, 4.445, 4.412], [2.514, 3.559, 4.423], [0.003, 3.548, 4.429], [3.774, 8.9, 5.623], [5.041, 9.748, 5.613], [2.528, 9.752, 5.63], [1.267, 8.902, 5.643], [3.772, 5.37, 5.66], [1.256, 5.376, 5.666], [2.515, 6.234, 5.666], [-0.009, 6.23, 5.684], [3.787, 1.783, 5.704], [2.514, 2.637, 5.72], [0.01, 2.645, 5.727], [1.264, 1.762, 5.734], [5.031, 10.62, 6.836], [5.002, 7.221, 6.854], [3.765, 4.442, 6.854], [3.804, 0.793, 6.868], [2.565, 10.63, 6.879], [2.484, 7.171, 6.875], [1.276, 0.717, 6.882], [1.242, 7.974, 6.874], [2.509, 3.633, 6.889], [5.017, 3.644, 6.899], [3.752, 8.036, 6.906], [1.265, 4.461, 6.908], [3.915, 9.871, 8.565], [1.754, 5.854, 8.599], [4.123, 1.855, 8.76], [4.263, 7.071, 8.902], [4.196, 4.468, 8.914], [1.453, 8.582, 8.911], [1.742, 3.209, 8.938], [1.504, 0.592, 8.987], [3.196, 8.517, 11.072], [3.218, 0.505, 11.115], [0.773, 4.543, 11.107], [3.188, 5.86, 11.131], [3.263, 3.172, 11.171], [0.674, 7.179, 11.144], [0.688, 9.87, 11.149], [0.66, 1.877, 11.167], [2.293, 1.847, 13.399], [2.29, 7.204, 13.389], [2.259, 9.867, 13.346], [2.3, 4.526, 13.4], [4.822, 3.194, 13.414], [4.783, 8.525, 13.378], [4.786, 0.524, 13.406], [4.811, 5.857, 13.385], [3.846, 9.868, 15.642], [3.874, 4.524, 15.656], [3.85, 7.199, 15.642], [3.884, 1.851, 15.696], [1.357, 0.513, 15.655], [1.344, 5.868, 15.652], [1.331, 8.528, 15.651], [1.369, 3.194, 15.654]]}, "structure_relaxed_in_r2scan": {"lattice_angstrom": [[5.035, 0.0, 0.0], [0.0, 10.682, 0.0], [-0.014, 0.887, 28.972]], "species": ["Ta", "Ta", "Pd", "Pd", "Pd", "Pd", "Pd", "Pd", "Pd", "Pd", "Ta", "Pd", "Pd", "Pd", "Pd", "Ta", "C", "C", "C", "C", "C", "C", "C", "C", "C", "C", "C", "C", "C", "C", "C", "C", "C", "C", "C", "C", "C", "C", "C", "C", "C", "C", "C", "C", "C", "C", "C", "C", "C", "C", "C", "C", "C", "C", "C", "C", "C", "C", "C", "C", "C", "C", "C", "C", "C", "C", "C", "C", "C", "C", "C", "C", "C", "C", "C", "C", "C", "C", "C", "C", "C", "C", "C", "C", "C", "C", "C", "C", "C", "C", "C", "C", "C", "C", "C", "C", "C", "C", "C", "C", "C", "C", "C", "C", "C", "C", "C", "C", "C", "C", "C", "C", "C", "C", "C", "C", "C", "C", "C", "C", "C", "C", "C", "C", "C", "C", "C", "C", "C", "C", "C", "C", "C", "C", "C", "C", "C", "C", "C", "C", "C", "C", "C", "C", "C", "C", "C", "C", "C", "C", "C", "C", "C", "C", "C", "C", "C", "C", "C", "C", "Ta", "Pd", "Pd", "Pd", "Ta", "Pd", "Pd", "Pd", "Pd", "Pd", "Pd", "Pd", "Pd", "Ta", "Pd", "Ta", "Pd", "Pd", "Ta", "Ta", "Pd", "Pd", "Pd", "Pd", "Pd", "Pd", "Ta", "Ta", "Pd", "Pd", "Pd", "Pd"], "cartesian_positions_angstrom": [[0.515, 9.26, -11.132], [0.586, 3.914, -11.082], [0.511, 1.221, -11.09], [3.029, 5.237, -11.115], [3.031, 7.909, -11.132], [3.024, 2.564, -11.054], [0.46, 6.606, -11.103], [3.074, 10.577, -11.068], [4.713, 2.635, -8.943], [4.736, 10.621, -8.796], [2.116, 6.545, -8.92], [4.544, 5.288, -8.865], [1.973, 9.194, -8.929], [2.052, 3.948, -8.706], [4.458, 7.931, -8.697], [2.252, 1.222, -8.659], [1.283, 5.373, -6.877], [2.532, 9.789, -6.86], [5.048, 6.189, -6.866], [3.792, 5.414, -6.842], [5.024, 2.56, -6.868], [3.745, 1.78, -6.881], [0.006, 9.771, -6.854], [2.492, 2.626, -6.879], [3.802, 8.954, -6.858], [1.282, 8.998, -6.85], [2.529, 6.224, -6.848], [1.253, 1.76, -6.834], [5.034, 3.562, -5.704], [1.263, 4.43, -5.689], [3.782, 4.425, -5.697], [2.514, 3.569, -5.68], [1.271, 8.008, -5.687], [3.785, 8.005, -5.668], [0.011, 7.158, -5.686], [2.523, 7.146, -5.661], [-0.002, 0.03, -5.649], [3.772, 0.879, -5.651], [1.26, 0.88, -5.625], [2.521, 0.024, -5.644], [3.778, 5.347, -4.413], [5.035, 2.667, -4.41], [1.259, 5.342, -4.412], [2.519, 6.238, -4.406], [5.039, 6.232, -4.418], [3.774, 1.791, -4.398], [2.516, 2.674, -4.405], [1.262, 8.908, -4.405], [1.259, 1.784, -4.388], [5.038, 9.787, -4.404], [2.522, 9.788, -4.399], [3.782, 8.906, -4.398], [0.0, 7.121, -3.147], [3.777, 4.451, -3.147], [0.0, 0.0, -3.147], [3.777, 8.011, -3.147], [0.0, 3.561, -3.147], [3.777, 0.89, -3.147], [2.518, 7.121, -3.147], [1.259, 4.451, -3.147], [2.518, 0.0, -3.147], [1.259, 8.011, -3.147], [2.518, 3.561, -3.147], [1.259, 0.89, -3.147], [1.259, 8.902, -1.888], [0.0, 6.231, -1.888], [1.259, 1.78, -1.888], [0.0, 9.792, -1.888], [1.259, 5.341, -1.888], [0.0, 2.67, -1.888], [3.777, 8.902, -1.888], [2.518, 6.231, -1.888], [3.777, 1.78, -1.888], [2.518, 9.792, -1.888], [3.777, 5.341, -1.888], [2.518, 2.67, -1.888], [2.518, 0.0, -0.629], [1.259, 8.011, -0.629], [2.518, 3.561, -0.629], [1.259, 0.89, -0.629], [2.518, 7.121, -0.629], [1.259, 4.451, -0.629], [0.0, 0.0, -0.629], [3.777, 8.011, -0.629], [0.0, 3.561, -0.629], [3.777, 0.89, -0.629], [0.0, 7.121, -0.629], [3.777, 4.451, -0.629], [3.777, 1.78, 0.629], [2.518, 9.792, 0.629], [3.777, 5.341, 0.629], [2.518, 2.67, 0.629], [3.777, 8.902, 0.629], [2.518, 6.231, 0.629], [1.259, 1.78, 0.629], [0.0, 9.792, 0.629], [1.259, 5.341, 0.629], [0.0, 2.67, 0.629], [1.259, 8.902, 0.629], [0.0, 6.231, 0.629], [0.0, 3.561, 1.888], [3.777, 0.89, 1.888], [0.0, 7.121, 1.888], [3.777, 4.451, 1.888], [0.0, 0.0, 1.888], [3.777, 8.011, 1.888], [2.518, 3.561, 1.888], [1.259, 0.89, 1.888], [2.518, 7.121, 1.888], [1.259, 4.451, 1.888], [2.518, 0.0, 1.888], [1.259, 8.011, 1.888], [1.259, 5.341, 3.147], [0.0, 2.67, 3.147], [1.259, 8.902, 3.147], [0.0, 6.231, 3.147], [1.259, 1.78, 3.147], [0.0, 9.792, 3.147], [3.777, 5.341, 3.147], [2.518, 2.67, 3.147], [3.777, 8.902, 3.147], [2.518, 6.231, 3.147], [3.777, 1.78, 3.147], [2.518, 9.792, 3.147], [3.776, 8.007, 4.401], [2.516, 7.12, 4.402], [0.004, 0.005, 4.388], [1.261, 8.009, 4.405], [5.037, 7.125, 4.406], [2.522, 0.008, 4.402], [1.264, 0.888, 4.412], [3.779, 0.896, 4.408], [3.773, 4.459, 4.406], [1.26, 4.452, 4.419], [2.518, 3.56, 4.417], [0.001, 3.563, 4.414], [3.778, 8.929, 5.646], [5.038, 9.788, 5.631], [2.528, 9.785, 5.661], [1.265, 8.936, 5.651], [3.774, 5.359, 5.665], [1.249, 5.367, 5.694], [2.51, 6.219, 5.673], [-0.008, 6.222, 5.687], [3.782, 1.786, 5.689], [2.513, 2.644, 5.707], [-0.004, 2.652, 5.691], [1.26, 1.78, 5.708], [5.053, 10.666, 6.84], [5.024, 7.213, 6.846], [3.763, 4.44, 6.852], [3.812, 0.845, 6.884], [2.559, 10.687, 6.891], [2.503, 7.174, 6.859], [1.281, 0.784, 6.874], [1.263, 7.991, 6.851], [2.501, 3.634, 6.854], [5.007, 3.584, 6.889], [3.775, 8.002, 6.854], [1.241, 4.405, 6.884], [4.095, 10.141, 8.681], [1.891, 6.147, 8.701], [4.323, 2.174, 8.717], [4.369, 7.423, 8.916], [4.289, 4.771, 8.893], [1.606, 8.845, 8.778], [1.856, 3.507, 8.893], [1.638, 0.856, 8.947], [3.28, 8.797, 11.056], [3.342, 0.789, 11.061], [0.881, 4.813, 11.122], [3.333, 6.124, 11.111], [3.364, 3.458, 11.135], [0.797, 7.474, 11.114], [0.818, 10.12, 11.092], [0.764, 2.129, 11.104], [2.403, 2.114, 13.372], [2.393, 7.469, 13.363], [2.345, 10.138, 13.322], [2.396, 4.79, 13.373], [4.925, 3.461, 13.376], [4.887, 8.795, 13.326], [4.904, 0.793, 13.343], [4.908, 6.128, 13.362], [3.932, 10.139, 15.576], [3.966, 4.785, 15.63], [3.966, 7.46, 15.602], [3.998, 2.126, 15.65], [1.442, 0.785, 15.627], [1.446, 6.134, 15.621], [1.417, 8.802, 15.604], [1.463, 3.462, 15.638]]}}, {"contact_face": "(101)", "contact_strains_percent": [3.8, -0.4], "area_angstrom2": 53.8, "formula": "C156Pd33Ta12", "electron_barrier_eV": 4.47, "hole_barrier_eV": 0.83, "interface_energy_J_per_m2": 4.42, "k_mesh": [6, 4, 1], "largest_force_eV_per_angstrom": 0.268, "relaxation_settled": true, "thickest_mixed_layer_angstrom": 0.0, "contact_atoms": 45, "contact_atoms_over_3.6_angstrom_from_the_semiconductors": 27, "structure_from_the_learned_potential": {"lattice_angstrom": [[5.035, 0.0, 0.0], [0.0, 10.682, 0.0], [2.544, 3.982, 30.007]], "species": ["Pd", "Pd", "Pd", "Pd", "Pd", "Pd", "Ta", "Ta", "Ta", "Pd", "Pd", "Pd", "C", "C", "C", "C", "C", "C", "C", "C", "C", "C", "C", "C", "C", "C", "C", "C", "C", "C", "C", "C", "C", "C", "C", "C", "C", "C", "C", "C", "C", "C", "C", "C", "C", "C", "C", "C", "C", "C", "C", "C", "C", "C", "C", "C", "C", "C", "C", "C", "C", "C", "C", "C", "C", "C", "C", "C", "C", "C", "C", "C", "C", "C", "C", "C", "C", "C", "C", "C", "C", "C", "C", "C", "C", "C", "C", "C", "C", "C", "C", "C", "C", "C", "C", "C", "C", "C", "C", "C", "C", "C", "C", "C", "C", "C", "C", "C", "C", "C", "C", "C", "C", "C", "C", "C", "C", "C", "C", "C", "C", "C", "C", "C", "C", "C", "C", "C", "C", "C", "C", "C", "C", "C", "C", "C", "C", "C", "C", "C", "C", "C", "C", "C", "C", "C", "C", "C", "C", "C", "C", "C", "C", "C", "C", "C", "C", "C", "C", "C", "C", "C", "C", "C", "C", "C", "C", "C", "Pd", "Pd", "Pd", "Ta", "Ta", "Ta", "Pd", "Pd", "Pd", "Pd", "Pd", "Pd", "Pd", "Pd", "Pd", "Ta", "Ta", "Ta", "Pd", "Pd", "Pd", "Pd", "Pd", "Pd", "Pd", "Pd", "Pd", "Ta", "Ta", "Ta", "Pd", "Pd", "Pd"], "cartesian_positions_angstrom": [[0.723, 4.462, -11.088], [2.446, 8.01, -10.977], [4.059, 0.928, -10.859], [4.943, 9.115, -10.087], [1.578, 1.992, -10.086], [3.282, 5.511, -10.106], [2.339, 9.844, -8.956], [1.157, 6.967, -8.761], [3.828, 3.276, -8.646], [1.322, 4.257, -8.642], [3.676, 7.54, -8.422], [0.121, 0.548, -8.402], [2.511, 2.623, -6.961], [1.27, 8.897, -6.958], [3.769, 5.289, -6.956], [5.018, 6.197, -6.922], [1.264, 5.4, -6.921], [2.537, 6.219, -6.918], [0.025, 9.759, -6.899], [1.209, 1.809, -6.905], [3.788, 1.825, -6.881], [2.518, 9.773, -6.863], [3.783, 8.95, -6.882], [5.014, 2.685, -6.87], [2.511, 3.559, -5.682], [1.258, 4.441, -5.673], [3.766, 4.44, -5.675], [1.265, 7.993, -5.683], [5.034, 7.121, -5.673], [2.51, 0.02, -5.665], [1.251, 0.895, -5.67], [3.774, 0.882, -5.68], [2.525, 7.126, -5.664], [5.026, 3.59, -5.65], [0.004, 10.683, -5.657], [3.782, 8.006, -5.649], [2.511, 2.671, -4.414], [3.772, 1.784, -4.408], [1.259, 5.343, -4.408], [5.028, 6.22, -4.414], [1.255, 8.903, -4.414], [3.765, 5.335, -4.411], [5.028, 2.682, -4.402], [1.248, 1.793, -4.407], [2.51, 9.789, -4.409], [2.516, 6.23, -4.405], [5.035, 9.788, -4.4], [3.776, 8.909, -4.394], [0.0, 7.121, -3.147], [3.777, 4.451, -3.147], [0.0, 0.0, -3.147], [3.777, 8.011, -3.147], [0.0, 3.561, -3.147], [3.777, 0.89, -3.147], [2.518, 7.121, -3.147], [1.259, 4.451, -3.147], [2.518, 0.0, -3.147], [1.259, 8.011, -3.147], [2.518, 3.561, -3.147], [1.259, 0.89, -3.147], [1.259, 8.902, -1.888], [0.0, 6.231, -1.888], [1.259, 1.78, -1.888], [0.0, 9.792, -1.888], [1.259, 5.341, -1.888], [0.0, 2.67, -1.888], [3.777, 8.902, -1.888], [2.518, 6.231, -1.888], [3.777, 1.78, -1.888], [2.518, 9.792, -1.888], [3.777, 5.341, -1.888], [2.518, 2.67, -1.888], [2.518, 0.0, -0.629], [1.259, 8.011, -0.629], [2.518, 3.561, -0.629], [1.259, 0.89, -0.629], [2.518, 7.121, -0.629], [1.259, 4.451, -0.629], [0.0, 0.0, -0.629], [3.777, 8.011, -0.629], [0.0, 3.561, -0.629], [3.777, 0.89, -0.629], [0.0, 7.121, -0.629], [3.777, 4.451, -0.629], [3.777, 1.78, 0.629], [2.518, 9.792, 0.629], [3.777, 5.341, 0.629], [2.518, 2.67, 0.629], [3.777, 8.902, 0.629], [2.518, 6.231, 0.629], [1.259, 1.78, 0.629], [0.0, 9.792, 0.629], [1.259, 5.341, 0.629], [0.0, 2.67, 0.629], [1.259, 8.902, 0.629], [0.0, 6.231, 0.629], [0.0, 3.561, 1.888], [3.777, 0.89, 1.888], [0.0, 7.121, 1.888], [3.777, 4.451, 1.888], [0.0, 0.0, 1.888], [3.777, 8.011, 1.888], [2.518, 3.561, 1.888], [1.259, 0.89, 1.888], [2.518, 7.121, 1.888], [1.259, 4.451, 1.888], [2.518, 0.0, 1.888], [1.259, 8.011, 1.888], [1.259, 5.341, 3.147], [0.0, 2.67, 3.147], [1.259, 8.902, 3.147], [0.0, 6.231, 3.147], [1.259, 1.78, 3.147], [0.0, 9.792, 3.147], [3.777, 5.341, 3.147], [2.518, 2.67, 3.147], [3.777, 8.902, 3.147], [2.518, 6.231, 3.147], [3.777, 1.78, 3.147], [2.518, 9.792, 3.147], [3.764, 4.45, 4.405], [3.778, 0.893, 4.404], [-0.007, 7.12, 4.408], [2.518, 0.001, 4.408], [1.256, 4.441, 4.401], [1.255, 8.004, 4.405], [-0.006, -0.005, 4.405], [-0.01, 3.565, 4.407], [2.514, 3.556, 4.403], [3.771, 8.013, 4.409], [2.515, 7.12, 4.409], [1.253, 0.883, 4.407], [3.768, 5.348, 5.659], [-0.003, 6.228, 5.659], [2.505, 9.787, 5.666], [3.77, 1.776, 5.659], [1.256, 5.331, 5.655], [1.251, 8.888, 5.667], [2.51, 2.664, 5.656], [0.006, 9.792, 5.663], [2.506, 6.239, 5.676], [3.776, 8.908, 5.668], [-0.004, 2.67, 5.665], [1.254, 1.771, 5.673], [3.763, 4.457, 6.91], [3.77, 0.868, 6.907], [5.013, 7.127, 6.913], [1.238, 7.998, 6.93], [1.267, 4.432, 6.923], [2.526, 3.559, 6.922], [2.516, 10.681, 6.935], [3.773, 8.018, 6.929], [-0.008, 0.005, 6.93], [1.259, 0.882, 6.943], [-0.008, 3.59, 6.928], [2.51, 7.145, 6.951], [3.794, 1.782, 8.118], [1.253, 5.36, 8.124], [-0.014, 6.176, 8.138], [5.018, 2.64, 8.136], [2.558, 2.644, 8.155], [3.754, 5.366, 8.155], [2.498, 9.715, 8.166], [1.223, 8.912, 8.177], [3.781, 8.932, 8.18], [5.024, 9.839, 8.212], [2.51, 6.224, 8.216], [1.254, 1.834, 8.213], [3.655, 3.897, 9.653], [0.086, 7.57, 9.692], [2.43, 0.193, 9.881], [4.963, 1.176, 9.902], [2.604, 8.162, 10.004], [1.439, 5.274, 10.214], [0.496, 9.605, 11.353], [2.206, 2.447, 11.335], [3.864, 6.001, 11.344], [4.759, 3.509, 12.107], [1.336, 7.106, 12.23], [3.067, 10.653, 12.321], [3.903, 8.131, 13.038], [0.565, 1.035, 13.035], [2.253, 4.57, 13.02], [1.429, 9.25, 13.913], [3.134, 2.101, 13.877], [4.764, 5.583, 13.864], [2.296, 6.686, 14.774], [4.031, 10.26, 14.82], [0.63, 3.16, 14.762], [4.821, 7.728, 15.613], [1.508, 0.689, 15.639], [3.163, 4.205, 15.626], [2.296, 8.843, 16.43], [4.031, 1.731, 16.484], [0.659, 5.254, 16.493], [4.903, 9.851, 17.339], [1.566, 2.832, 17.396], [3.197, 6.311, 17.372], [0.73, 7.381, 18.213], [2.426, 0.286, 18.222], [4.07, 3.846, 18.238]]}, "structure_relaxed_in_r2scan": {"lattice_angstrom": [[5.035, 0.0, 0.0], [0.0, 10.682, 0.0], [2.623, 4.064, 29.841]], "species": ["Pd", "Pd", "Pd", "Pd", "Pd", "Pd", "Ta", "Ta", "Ta", "Pd", "Pd", "Pd", "C", "C", "C", "C", "C", "C", "C", "C", "C", "C", "C", "C", "C", "C", "C", "C", "C", "C", "C", "C", "C", "C", "C", "C", "C", "C", "C", "C", "C", "C", "C", "C", "C", "C", "C", "C", "C", "C", "C", "C", "C", "C", "C", "C", "C", "C", "C", "C", "C", "C", "C", "C", "C", "C", "C", "C", "C", "C", "C", "C", "C", "C", "C", "C", "C", "C", "C", "C", "C", "C", "C", "C", "C", "C", "C", "C", "C", "C", "C", "C", "C", "C", "C", "C", "C", "C", "C", "C", "C", "C", "C", "C", "C", "C", "C", "C", "C", "C", "C", "C", "C", "C", "C", "C", "C", "C", "C", "C", "C", "C", "C", "C", "C", "C", "C", "C", "C", "C", "C", "C", "C", "C", "C", "C", "C", "C", "C", "C", "C", "C", "C", "C", "C", "C", "C", "C", "C", "C", "C", "C", "C", "C", "C", "C", "C", "C", "C", "C", "C", "C", "C", "C", "C", "C", "C", "C", "Pd", "Pd", "Pd", "Ta", "Ta", "Ta", "Pd", "Pd", "Pd", "Pd", "Pd", "Pd", "Pd", "Pd", "Pd", "Ta", "Ta", "Ta", "Pd", "Pd", "Pd", "Pd", "Pd", "Pd", "Pd", "Pd", "Pd", "Ta", "Ta", "Ta", "Pd", "Pd", "Pd"], "cartesian_positions_angstrom": [[0.657, 4.379, -10.955], [2.436, 8.015, -10.901], [4.06, 0.909, -10.876], [4.966, 9.112, -10.038], [1.608, 1.918, -10.028], [3.152, 5.475, -10.011], [2.431, 10.029, -8.969], [1.077, 6.931, -8.749], [3.773, 3.224, -8.698], [1.274, 4.107, -8.48], [3.574, 7.579, -8.438], [0.024, 0.532, -8.407], [2.515, 2.617, -6.935], [1.251, 8.906, -6.956], [3.774, 5.303, -6.957], [5.016, 6.2, -6.922], [1.262, 5.396, -6.895], [2.537, 6.204, -6.913], [0.001, 9.754, -6.88], [1.234, 1.798, -6.896], [3.802, 1.809, -6.907], [2.509, 9.77, -6.872], [3.772, 8.949, -6.87], [5.052, 2.684, -6.873], [2.524, 3.555, -5.676], [1.27, 4.45, -5.659], [3.776, 4.439, -5.677], [1.262, 7.984, -5.69], [5.03, 7.116, -5.676], [2.51, 0.013, -5.671], [1.256, 0.885, -5.671], [3.782, 0.879, -5.678], [2.527, 7.12, -5.67], [5.043, 3.587, -5.653], [0.007, 10.684, -5.662], [3.781, 7.999, -5.659], [2.517, 2.669, -4.408], [3.777, 1.783, -4.412], [1.263, 5.347, -4.401], [5.036, 6.229, -4.408], [1.259, 8.899, -4.418], [3.776, 5.343, -4.41], [5.037, 2.674, -4.402], [1.259, 1.784, -4.404], [2.516, 9.791, -4.406], [2.52, 6.228, -4.403], [5.036, 9.788, -4.402], [3.778, 8.903, -4.401], [0.0, 7.121, -3.147], [3.777, 4.451, -3.147], [0.0, 0.0, -3.147], [3.777, 8.011, -3.147], [0.0, 3.561, -3.147], [3.777, 0.89, -3.147], [2.518, 7.121, -3.147], [1.259, 4.451, -3.147], [2.518, 0.0, -3.147], [1.259, 8.011, -3.147], [2.518, 3.561, -3.147], [1.259, 0.89, -3.147], [1.259, 8.902, -1.888], [0.0, 6.231, -1.888], [1.259, 1.78, -1.888], [0.0, 9.792, -1.888], [1.259, 5.341, -1.888], [0.0, 2.67, -1.888], [3.777, 8.902, -1.888], [2.518, 6.231, -1.888], [3.777, 1.78, -1.888], [2.518, 9.792, -1.888], [3.777, 5.341, -1.888], [2.518, 2.67, -1.888], [2.518, 0.0, -0.629], [1.259, 8.011, -0.629], [2.518, 3.561, -0.629], [1.259, 0.89, -0.629], [2.518, 7.121, -0.629], [1.259, 4.451, -0.629], [0.0, 0.0, -0.629], [3.777, 8.011, -0.629], [0.0, 3.561, -0.629], [3.777, 0.89, -0.629], [0.0, 7.121, -0.629], [3.777, 4.451, -0.629], [3.777, 1.78, 0.629], [2.518, 9.792, 0.629], [3.777, 5.341, 0.629], [2.518, 2.67, 0.629], [3.777, 8.902, 0.629], [2.518, 6.231, 0.629], [1.259, 1.78, 0.629], [0.0, 9.792, 0.629], [1.259, 5.341, 0.629], [0.0, 2.67, 0.629], [1.259, 8.902, 0.629], [0.0, 6.231, 0.629], [0.0, 3.561, 1.888], [3.777, 0.89, 1.888], [0.0, 7.121, 1.888], [3.777, 4.451, 1.888], [0.0, 0.0, 1.888], [3.777, 8.011, 1.888], [2.518, 3.561, 1.888], [1.259, 0.89, 1.888], [2.518, 7.121, 1.888], [1.259, 4.451, 1.888], [2.518, 0.0, 1.888], [1.259, 8.011, 1.888], [1.259, 5.341, 3.147], [0.0, 2.67, 3.147], [1.259, 8.902, 3.147], [0.0, 6.231, 3.147], [1.259, 1.78, 3.147], [0.0, 9.792, 3.147], [3.777, 5.341, 3.147], [2.518, 2.67, 3.147], [3.777, 8.902, 3.147], [2.518, 6.231, 3.147], [3.777, 1.78, 3.147], [2.518, 9.792, 3.147], [3.774, 4.446, 4.402], [3.777, 0.888, 4.401], [0.002, 7.123, 4.403], [2.516, 0.001, 4.404], [1.257, 4.449, 4.406], [1.258, 8.014, 4.408], [0.0, 0.0, 4.406], [-0.002, 3.558, 4.41], [2.515, 3.56, 4.406], [3.778, 8.012, 4.406], [2.516, 7.126, 4.409], [1.258, 0.89, 4.408], [3.775, 5.342, 5.658], [-0.002, 6.227, 5.656], [2.516, 9.79, 5.661], [3.775, 1.774, 5.659], [1.263, 5.343, 5.663], [1.259, 8.906, 5.665], [2.518, 2.664, 5.662], [0.005, 9.795, 5.671], [2.521, 6.239, 5.68], [3.779, 8.906, 5.665], [-0.004, 2.67, 5.677], [1.256, 1.784, 5.667], [3.77, 4.45, 6.92], [3.768, 0.869, 6.916], [5.03, 7.135, 6.912], [1.249, 8.016, 6.934], [1.266, 4.445, 6.932], [2.519, 3.568, 6.926], [2.509, 10.685, 6.918], [3.784, 8.021, 6.933], [-0.001, 0.016, 6.938], [1.256, 0.899, 6.937], [-0.005, 3.578, 6.938], [2.516, 7.154, 6.952], [3.758, 1.775, 8.132], [1.265, 5.369, 8.132], [0.001, 6.187, 8.126], [5.009, 2.648, 8.166], [2.542, 2.661, 8.155], [3.773, 5.38, 8.137], [2.512, 9.739, 8.153], [1.235, 8.934, 8.175], [3.793, 8.936, 8.179], [5.033, 9.835, 8.217], [2.526, 6.23, 8.216], [1.262, 1.843, 8.193], [3.745, 3.921, 9.665], [0.196, 7.554, 9.696], [2.494, 0.344, 9.738], [5.033, 1.229, 9.952], [2.694, 8.199, 10.003], [1.338, 5.1, 10.229], [0.617, 9.658, 11.269], [2.163, 2.534, 11.287], [3.84, 6.022, 11.296], [4.745, 3.542, 12.134], [1.336, 7.118, 12.156], [3.113, 10.753, 12.213], [3.917, 8.214, 12.882], [0.587, 1.079, 12.978], [2.273, 4.622, 12.978], [1.514, 9.305, 13.804], [3.132, 2.122, 13.827], [4.804, 5.658, 13.808], [2.352, 6.763, 14.68], [4.046, 10.305, 14.721], [0.665, 3.19, 14.712], [4.873, 7.809, 15.505], [1.518, 0.706, 15.596], [3.196, 4.258, 15.549], [2.345, 8.892, 16.378], [4.039, 1.753, 16.418], [0.693, 5.326, 16.386], [4.877, 9.892, 17.294], [1.59, 2.859, 17.29], [3.259, 6.392, 17.272], [0.771, 7.436, 18.123], [2.479, 0.301, 18.22], [4.121, 3.894, 18.12]]}}, {"contact_face": "(101)", "contact_strains_percent": [5.6, -2.1], "area_angstrom2": 53.8, "formula": "C144Pd31Ta12", "electron_barrier_eV": 4.38, "hole_barrier_eV": 0.92, "interface_energy_J_per_m2": 4.58, "k_mesh": [4, 4, 1], "largest_force_eV_per_angstrom": 0.256, "relaxation_settled": true, "thickest_mixed_layer_angstrom": 0.0, "contact_atoms": 43, "contact_atoms_over_3.6_angstrom_from_the_semiconductors": 27, "structure_from_the_learned_potential": {"lattice_angstrom": [[2.518, 7.121, 0.0], [-7.553, 0.0, 0.0], [-0.544, -2.211, 28.279]], "species": ["Pd", "Pd", "Pd", "Pd", "Pd", "Pd", "Ta", "Ta", "Ta", "Pd", "Pd", "C", "C", "C", "C", "C", "C", "C", "C", "C", "C", "C", "C", "C", "C", "C", "C", "C", "C", "C", "C", "C", "C", "C", "C", "C", "C", "C", "C", "C", "C", "C", "C", "C", "C", "C", "C", "C", "C", "C", "C", "C", "C", "C", "C", "C", "C", "C", "C", "C", "C", "C", "C", "C", "C", "C", "C", "C", "C", "C", "C", "C", "C", "C", "C", "C", "C", "C", "C", "C", "C", "C", "C", "C", "C", "C", "C", "C", "C", "C", "C", "C", "C", "C", "C", "C", "C", "C", "C", "C", "C", "C", "C", "C", "C", "C", "C", "C", "C", "C", "C", "C", "C", "C", "C", "C", "C", "C", "C", "C", "C", "C", "C", "C", "C", "C", "C", "C", "C", "C", "C", "C", "C", "C", "C", "C", "C", "C", "C", "C", "C", "C", "C", "C", "C", "C", "C", "C", "C", "C", "C", "C", "C", "C", "C", "Pd", "Pd", "Ta", "Ta", "Ta", "Pd", "Pd", "Pd", "Pd", "Pd", "Pd", "Pd", "Pd", "Pd", "Ta", "Ta", "Ta", "Pd", "Pd", "Pd", "Pd", "Pd", "Pd", "Pd", "Pd", "Pd", "Ta", "Ta", "Ta", "Pd", "Pd", "Pd"], "cartesian_positions_angstrom": [[-7.154, 0.458, -10.862], [-3.793, 2.869, -10.775], [-0.501, 5.229, -10.618], [-3.049, 5.558, -9.909], [-6.461, 2.96, -9.839], [-2.346, 0.764, -9.824], [1.295, 5.657, -8.821], [-4.88, 0.86, -8.662], [-1.318, 3.515, -8.603], [-4.326, 3.9, -8.421], [-0.082, 0.826, -8.374], [-2.52, 6.218, -7.026], [-1.258, 5.314, -7.009], [-2.519, 2.616, -6.941], [0.015, 6.138, -6.935], [-3.8, 5.373, -6.942], [-3.786, 1.755, -6.933], [-6.301, 1.848, -6.917], [-5.047, 6.215, -6.879], [-0.022, 2.72, -6.881], [-5.01, 2.631, -6.887], [-1.233, 1.85, -6.85], [1.257, 5.358, -6.802], [-0.003, 7.119, -5.717], [-2.521, 7.114, -5.698], [-3.774, 0.865, -5.688], [-6.296, 0.895, -5.67], [-1.264, 4.457, -5.676], [-2.518, 3.565, -5.684], [-3.777, 4.448, -5.682], [-1.26, 0.874, -5.674], [0.001, 0.014, -5.657], [-5.031, 3.558, -5.657], [-0.002, 3.585, -5.648], [1.267, 4.426, -5.639], [-0.0, 6.23, -4.42], [-1.269, 5.346, -4.418], [-3.773, 1.768, -4.419], [-6.288, 1.78, -4.403], [-2.525, 6.237, -4.419], [-1.269, 1.778, -4.408], [-5.028, 2.664, -4.399], [-2.521, 2.675, -4.412], [-3.77, 5.336, -4.409], [-5.029, 6.232, -4.4], [-0.005, 2.671, -4.404], [1.264, 5.338, -4.4], [-2.518, 0.0, -3.147], [-1.259, 4.451, -3.147], [-2.518, 3.561, -3.147], [-3.777, 0.89, -3.147], [-7.553, 0.0, -3.147], [1.259, 4.451, -3.147], [0.0, 3.561, -3.147], [-1.259, 0.89, -3.147], [-5.036, 0.0, -3.147], [-3.777, 4.451, -3.147], [-5.036, 3.561, -3.147], [-6.294, 0.89, -3.147], [-1.259, 1.78, -1.888], [0.0, 6.231, -1.888], [-1.259, 5.341, -1.888], [-2.518, 2.67, -1.888], [-6.294, 1.78, -1.888], [-5.036, 6.231, -1.888], [1.259, 5.341, -1.888], [0.0, 2.67, -1.888], [-3.777, 1.78, -1.888], [-2.518, 6.231, -1.888], [-3.777, 5.341, -1.888], [-5.036, 2.67, -1.888], [0.0, 3.561, -0.629], [-1.259, 0.89, -0.629], [-2.518, 0.0, -0.629], [-1.259, 4.451, -0.629], [-5.036, 3.561, -0.629], [-6.294, 0.89, -0.629], [0.0, 0.0, -0.629], [1.259, 4.451, -0.629], [-2.518, 3.561, -0.629], [-3.777, 0.89, -0.629], [-5.036, 0.0, -0.629], [-3.777, 4.451, -0.629], [1.259, 5.341, 0.629], [0.0, 2.67, 0.629], [-1.259, 1.78, 0.629], [0.0, 6.231, 0.629], [-3.777, 5.341, 0.629], [-5.036, 2.67, 0.629], [-6.294, 1.78, 0.629], [-5.036, 6.231, 0.629], [-1.259, 5.341, 0.629], [-2.518, 2.67, 0.629], [-3.777, 1.78, 0.629], [-2.518, 6.231, 0.629], [-7.553, 0.0, 1.888], [1.259, 4.451, 1.888], [0.0, 3.561, 1.888], [-1.259, 0.89, 1.888], [-5.036, 0.0, 1.888], [-3.777, 4.451, 1.888], [-5.036, 3.561, 1.888], [-6.294, 0.89, 1.888], [-2.518, 0.0, 1.888], [-1.259, 4.451, 1.888], [-2.518, 3.561, 1.888], [-3.777, 0.89, 1.888], [-6.294, 1.78, 3.147], [-5.036, 6.231, 3.147], [1.259, 5.341, 3.147], [0.0, 2.67, 3.147], [-3.777, 1.78, 3.147], [-2.518, 6.231, 3.147], [-3.777, 5.341, 3.147], [-5.036, 2.67, 3.147], [-1.259, 1.78, 3.147], [0.0, 6.231, 3.147], [-1.259, 5.341, 3.147], [-2.518, 2.67, 3.147], [-3.778, 0.886, 4.391], [-5.035, -0.011, 4.405], [-5.047, 3.568, 4.402], [-2.523, 3.553, 4.406], [1.252, 4.466, 4.409], [-3.784, 4.454, 4.404], [-1.262, 4.445, 4.398], [-6.29, 0.886, 4.407], [0.0, 3.562, 4.403], [-2.513, -0.003, 4.424], [-7.542, -0.008, 4.42], [-1.246, 0.882, 4.418], [-3.781, 1.791, 5.64], [-2.516, 2.638, 5.645], [-5.034, 2.665, 5.655], [-2.507, 6.208, 5.66], [-1.252, 5.348, 5.669], [-3.769, 5.338, 5.675], [1.257, 5.357, 5.685], [-6.286, 1.775, 5.682], [0.013, 2.674, 5.676], [-1.244, 1.782, 5.674], [-5.032, 6.231, 5.697], [0.007, 6.226, 5.718], [-3.762, 0.868, 6.807], [-1.278, 4.374, 6.851], [-2.482, 3.495, 6.884], [-5.045, 3.597, 6.888], [-5.006, 0.006, 6.89], [-3.751, 4.38, 6.917], [1.279, 4.469, 6.936], [-2.524, 0.081, 6.939], [-6.258, 0.843, 6.939], [0.005, 3.609, 6.944], [-1.254, 0.917, 7.0], [-7.547, 0.002, 7.03], [-2.427, 5.392, 8.386], [-5.726, 2.315, 8.428], [-1.189, 2.703, 8.603], [-5.178, 5.369, 8.662], [-3.779, 0.544, 8.824], [-0.161, 5.427, 9.84], [-3.591, 3.242, 9.849], [-7.001, 0.65, 9.916], [-1.996, 0.971, 10.628], [-6.26, 3.328, 10.787], [-2.9, 5.741, 10.874], [-4.702, 1.232, 11.537], [-1.386, 3.549, 11.513], [1.936, 5.94, 11.573], [-0.751, 6.205, 12.379], [0.141, 1.49, 12.438], [-4.098, 3.848, 12.412], [-2.591, 1.745, 13.27], [0.716, 4.14, 13.336], [-3.464, 6.538, 13.351], [-5.298, 1.994, 14.143], [-1.938, 4.364, 14.122], [1.414, 6.744, 14.168], [-1.239, 6.974, 14.956], [-0.451, 2.242, 15.021], [-4.612, 4.574, 14.941], [0.223, 4.907, 15.912], [-6.504, 0.139, 15.879], [-3.188, 2.497, 15.848], [-1.659, 0.44, 16.783], [-5.89, 2.756, 16.748], [-2.461, 5.172, 16.713]]}, "structure_relaxed_in_r2scan": {"lattice_angstrom": [[2.518, 7.121, 0.0], [-7.553, 0.0, 0.0], [-0.578, -2.148, 28.194]], "species": ["Pd", "Pd", "Pd", "Pd", "Pd", "Pd", "Ta", "Ta", "Ta", "Pd", "Pd", "C", "C", "C", "C", "C", "C", "C", "C", "C", "C", "C", "C", "C", "C", "C", "C", "C", "C", "C", "C", "C", "C", "C", "C", "C", "C", "C", "C", "C", "C", "C", "C", "C", "C", "C", "C", "C", "C", "C", "C", "C", "C", "C", "C", "C", "C", "C", "C", "C", "C", "C", "C", "C", "C", "C", "C", "C", "C", "C", "C", "C", "C", "C", "C", "C", "C", "C", "C", "C", "C", "C", "C", "C", "C", "C", "C", "C", "C", "C", "C", "C", "C", "C", "C", "C", "C", "C", "C", "C", "C", "C", "C", "C", "C", "C", "C", "C", "C", "C", "C", "C", "C", "C", "C", "C", "C", "C", "C", "C", "C", "C", "C", "C", "C", "C", "C", "C", "C", "C", "C", "C", "C", "C", "C", "C", "C", "C", "C", "C", "C", "C", "C", "C", "C", "C", "C", "C", "C", "C", "C", "C", "C", "C", "C", "Pd", "Pd", "Ta", "Ta", "Ta", "Pd", "Pd", "Pd", "Pd", "Pd", "Pd", "Pd", "Pd", "Pd", "Ta", "Ta", "Ta", "Pd", "Pd", "Pd", "Pd", "Pd", "Pd", "Pd", "Pd", "Pd", "Ta", "Ta", "Ta", "Pd", "Pd", "Pd"], "cartesian_positions_angstrom": [[-7.163, 0.465, -10.886], [-3.791, 2.841, -10.748], [-0.454, 5.19, -10.614], [-3.019, 5.587, -9.849], [-6.459, 2.933, -9.805], [-2.342, 0.73, -9.791], [1.357, 5.676, -8.824], [-4.84, 0.864, -8.681], [-1.361, 3.526, -8.597], [-4.323, 3.9, -8.414], [-0.046, 0.802, -8.379], [-2.517, 6.229, -7.012], [-1.257, 5.312, -6.995], [-2.522, 2.621, -6.933], [0.004, 6.14, -6.906], [-3.799, 5.383, -6.924], [-3.786, 1.764, -6.921], [-6.303, 1.841, -6.9], [-5.037, 6.227, -6.863], [-0.02, 2.709, -6.879], [-5.018, 2.631, -6.877], [-1.23, 1.841, -6.85], [1.253, 5.359, -6.817], [-0.01, 7.123, -5.719], [-2.517, 7.115, -5.694], [-3.782, 0.872, -5.676], [-6.29, 0.891, -5.67], [-1.268, 4.453, -5.676], [-2.521, 3.562, -5.674], [-3.774, 4.456, -5.678], [-1.264, 0.871, -5.673], [0.001, 0.022, -5.653], [-5.028, 3.574, -5.658], [-0.006, 3.593, -5.65], [1.267, 4.434, -5.643], [-0.002, 6.231, -4.418], [-1.263, 5.348, -4.416], [-3.78, 1.777, -4.406], [-6.294, 1.784, -4.405], [-2.517, 6.233, -4.418], [-1.259, 1.781, -4.407], [-5.036, 2.668, -4.405], [-2.519, 2.663, -4.409], [-3.771, 5.346, -4.404], [-5.034, 6.23, -4.398], [-0.0, 2.675, -4.404], [1.259, 5.344, -4.396], [-2.518, 0.0, -3.147], [-1.259, 4.451, -3.147], [-2.518, 3.561, -3.147], [-3.777, 0.89, -3.147], [-7.553, 0.0, -3.147], [1.259, 4.451, -3.147], [0.0, 3.561, -3.147], [-1.259, 0.89, -3.147], [-5.036, 0.0, -3.147], [-3.777, 4.451, -3.147], [-5.036, 3.561, -3.147], [-6.294, 0.89, -3.147], [-1.259, 1.78, -1.888], [0.0, 6.231, -1.888], [-1.259, 5.341, -1.888], [-2.518, 2.67, -1.888], [-6.294, 1.78, -1.888], [-5.036, 6.231, -1.888], [1.259, 5.341, -1.888], [0.0, 2.67, -1.888], [-3.777, 1.78, -1.888], [-2.518, 6.231, -1.888], [-3.777, 5.341, -1.888], [-5.036, 2.67, -1.888], [0.0, 3.561, -0.629], [-1.259, 0.89, -0.629], [-2.518, 0.0, -0.629], [-1.259, 4.451, -0.629], [-5.036, 3.561, -0.629], [-6.294, 0.89, -0.629], [0.0, 0.0, -0.629], [1.259, 4.451, -0.629], [-2.518, 3.561, -0.629], [-3.777, 0.89, -0.629], [-5.036, 0.0, -0.629], [-3.777, 4.451, -0.629], [1.259, 5.341, 0.629], [0.0, 2.67, 0.629], [-1.259, 1.78, 0.629], [0.0, 6.231, 0.629], [-3.777, 5.341, 0.629], [-5.036, 2.67, 0.629], [-6.294, 1.78, 0.629], [-5.036, 6.231, 0.629], [-1.259, 5.341, 0.629], [-2.518, 2.67, 0.629], [-3.777, 1.78, 0.629], [-2.518, 6.231, 0.629], [-7.553, 0.0, 1.888], [1.259, 4.451, 1.888], [0.0, 3.561, 1.888], [-1.259, 0.89, 1.888], [-5.036, 0.0, 1.888], [-3.777, 4.451, 1.888], [-5.036, 3.561, 1.888], [-6.294, 0.89, 1.888], [-2.518, 0.0, 1.888], [-1.259, 4.451, 1.888], [-2.518, 3.561, 1.888], [-3.777, 0.89, 1.888], [-6.294, 1.78, 3.147], [-5.036, 6.231, 3.147], [1.259, 5.341, 3.147], [0.0, 2.67, 3.147], [-3.777, 1.78, 3.147], [-2.518, 6.231, 3.147], [-3.777, 5.341, 3.147], [-5.036, 2.67, 3.147], [-1.259, 1.78, 3.147], [0.0, 6.231, 3.147], [-1.259, 5.341, 3.147], [-2.518, 2.67, 3.147], [-3.774, 0.889, 4.397], [-5.033, 0.001, 4.398], [-5.042, 3.566, 4.4], [-2.516, 3.559, 4.406], [1.257, 4.46, 4.41], [-3.781, 4.446, 4.407], [-1.255, 4.449, 4.406], [-6.294, 0.886, 4.405], [0.003, 3.564, 4.411], [-2.518, -0.003, 4.419], [-7.553, 0.004, 4.415], [-1.259, 0.884, 4.417], [-3.788, 1.797, 5.644], [-2.514, 2.637, 5.65], [-5.04, 2.665, 5.656], [-2.516, 6.216, 5.656], [-1.257, 5.36, 5.67], [-3.776, 5.346, 5.667], [1.268, 5.364, 5.68], [-6.292, 1.778, 5.677], [0.004, 2.665, 5.678], [-1.252, 1.777, 5.678], [-5.033, 6.244, 5.693], [0.008, 6.227, 5.718], [-3.763, 0.871, 6.812], [-1.285, 4.394, 6.851], [-2.493, 3.522, 6.881], [-5.048, 3.602, 6.88], [-5.029, 0.011, 6.864], [-3.762, 4.395, 6.899], [1.271, 4.468, 6.923], [-2.517, 0.08, 6.912], [-6.272, 0.85, 6.924], [0.008, 3.612, 6.934], [-1.263, 0.923, 6.999], [-7.556, 0.007, 7.014], [-2.46, 5.438, 8.382], [-5.725, 2.321, 8.418], [-1.143, 2.706, 8.597], [-5.219, 5.36, 8.677], [-3.828, 0.546, 8.816], [-0.156, 5.474, 9.798], [-3.583, 3.284, 9.805], [-7.014, 0.623, 9.852], [-2.028, 1.02, 10.613], [-6.249, 3.367, 10.755], [-2.876, 5.741, 10.896], [-4.714, 1.267, 11.483], [-1.349, 3.557, 11.438], [1.92, 5.974, 11.545], [-0.744, 6.279, 12.366], [0.113, 1.505, 12.374], [-4.114, 3.863, 12.36], [-2.591, 1.775, 13.228], [0.71, 4.168, 13.276], [-3.498, 6.585, 13.317], [-5.309, 2.027, 14.1], [-1.958, 4.408, 14.035], [1.412, 6.767, 14.167], [-1.256, 7.01, 14.925], [-0.472, 2.279, 14.971], [-4.603, 4.59, 14.886], [0.197, 4.9, 15.835], [-6.503, 0.194, 15.841], [-3.174, 2.55, 15.825], [-1.718, 0.499, 16.766], [-5.9, 2.793, 16.717], [-2.469, 5.208, 16.654]]}}], "notes_on_the_results": {"notes": ["the search could add or remove atoms at the chemical potentials given, as if from a reservoir, and the interface energy includes what that gained; had the two crystals been their only source, with pure elements left over, the same cells would give 4.51 J/m², or less if those elements reacted in turn"]}, "run_times": ["structure search with the learned potential PET-MAD, 5 runs (187 to 204 atoms): 1,096 to 1,363 s each on 16 vCPUs (AMD EPYC).", "r²SCAN relaxation in our DFT code, 3 runs (187 to 201 atoms): 706 to 1,323 s each on 16 vCPUs (AMD EPYC, Intel Xeon).", "r²SCAN single point in our DFT code (192 atoms): 498 s on 16 vCPUs (AMD EPYC).", "r²SCAN single point in our DFT code, 2 runs (187 to 201 atoms): 187 to 269 s each on 16 vCPUs (Intel Xeon)."]}